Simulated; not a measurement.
{"formula": "KYGeS4", "space_group": "P2_1", "property": "piezoelectric response", "method": {"name": "r²SCAN+rVV10, from the Berry phases and stresses of strained cells, the Born charges and the vibrations at Γ, at 0 K, with the response to a field in r²SCAN", "program": "dft", "known_error": "In our tests of r²SCAN on three crystals like wurtzite, d₃₃ was 2 to 20% from the measured one, and a soft crystal's coefficients, or those whose electrons' and atoms' parts largely cancel, can be much further off."}, "notes": ["The coefficients are the independent ones of one domain, in Voigt's notation, with x along a and y in the plane of a and b. e is for a held strain, and d for a free crystal. Both change sign in the inverted crystal.", "The remaining notes are on the crystal's structure and ground state.", "The gap in r²SCAN+rVV10 is typically 20 to 30% too narrow, by our tests."], "structure": {"cell": {"a": 6.462, "b": 6.639, "c": 8.515, "beta": 107.81}, "sites": [["K", "2a", 0.2393, 0, 0.4375], ["Y", "2a", 0.2698, 0.0158, 0.9476], ["Ge", "2a", 0.2782, 0.4812, 0.1777], ["S", "2a", 0.0667, 0.4173, 0.9247], ["S", "2a", 0.0764, 0.4787, 0.3411], ["S", "2a", 0.4717, 0.7417, 0.7773], ["S", "2a", 0.4859, 0.752, 0.2057]], "relaxed_in": "r²SCAN+rVV10", "starting_structure": "a calculated one from the Materials Project"}, "values": {"largest_longitudinal_e_C_per_m2": 0.27, "largest_longitudinal_d_pC_per_N": 3.8, "largest_shear_d_pC_per_N": 7.6, "size_of_hydrostatic_d_pC_per_N": 1.1, "largest_longitudinal_g_mV_m_per_N": 50.6, "largest_thickness_coupling_k2_percent": 1.0, "largest_shear_thickness_coupling_k2_percent": 1.0, "largest_clamped_film_e31f_C_per_m2": 0.17, "largest_harvesting_figure_GPa": 0.36, "e_C_per_m2": {"e14": -0.01, "e16": -0.07, "e21": 0.12, "e22": 0.27, "e23": -0.12, "e25": 0.0, "e34": -0.06, "e36": 0.03}, "d_pC_per_N": {"d14": -1.3, "d16": -3.7, "d21": 1.6, "d22": 3.8, "d23": -4.3, "d25": 1.0, "d34": -5.8, "d36": 1.7}, "elastic_constants_GPa": {"C11": 81.5, "C12": 15.4, "C13": 13.3, "C22": 75.2, "C23": 10.2, "C33": 43.0, "C44": 9.9, "C55": 15.0, "C66": 17.9, "C15": -9.5, "C25": 0.0, "C35": 0.6, "C46": 0.4}}, "ground_state": {"method": "r²SCAN+rVV10", "program": "dft", "energy_above_hull_meV_per_atom": 0, "magnetic_order": "none"}, "notes_on_the_results": {"notes": ["The longitudinal e is largest in size along b, at +0.27 C/m². Of that, −0.15 comes from the electrons with the atoms held, and +0.42 from the atoms' shifts.", "A plate's most nearly longitudinal thickness vibration has a coupling k² of up to 1.0%, with the plate's normal along b. Along it, the static permittivity with the cell held is 10.8, and the stiffness against stretching is 75 GPa. A shear thickness vibration's k² is up to 1.0%, with the normal along (x, y, z) = (−0.05, 0.77, 0.63). Its motion is along (x, y, z) = (−0.05, −0.32, 0.95), with an e of 0.13 C/m² in size and a stiffness at zero field of 19.8 GPa. The static permittivity along that normal is 9.0.", "In a film that its substrate holds in the plane, the transverse coefficient e₃₁,f, which is the charge on its faces for a stretch in the plane, is up to 0.17 C/m² in size, with the film's normal along (x, y, z) = (−0.70, 0.54, 0.47). With that normal, e₃₁,f is +0.17 C/m² for a stretch along (x, y, z) = (0.57, 0.82, −0.09), against −0.03 for one across that. Of the +0.17, −0.07 comes from the electrons with the atoms held, and +0.24 from the atoms' shifts. The harvesting figure e₃₁,f²/ε is up to 0.36 GPa, with the normal along (x, y, z) = (−0.27, 0.37, 0.89), where e₃₁,f is 0.15 C/m² in size and the film's relative permittivity is 7.3.", "In size, the largest longitudinal d is 3.8 pC/N, along b. The largest voltage coefficient g of a plate with electrodes on its faces, which is d over the free crystal's permittivity, both along its normal, is 50.6 mV m/N, along (x, y, z) = (−0.04, 0.45, 0.89). The largest shear coefficient of any cut is 7.6 pC/N in size, with the field along (x, y, z) = (0.00, 0.86, 0.52), and the shear in a plane that contains the field. The hydrostatic coefficient, which is the polarisation that an equal pressure on all sides gives, is 1.1 pC/N in size. For a field along the polar axis, in whichever sense gives the larger result, the least of the three principal strain coefficients is −3.8 pC/N."]}, "run_times": {"this_property": ["r²SCAN+rVV10 finite-difference Γ-point phonons with their ground state (14 atoms, 48 k-points): 2.2 min on 16 vCPUs (AMD EPYC).", "r²SCAN DFPT permittivity and Born charges with their ground state (14 atoms, 48 k-points, further k-points of its own for the field's response): 24 s on 16 vCPUs (AMD EPYC).", "r²SCAN+rVV10 single point with Berry-phase polarisation, 5 runs (14 atoms, 48 k-points): 27 to 28 s each on 4 vCPUs (AMD EPYC), summing to 2.3 min.", "r²SCAN+rVV10 single point with Berry-phase polarisation, 4 runs (14 atoms, 48 k-points): 10 to 11 s each on 16 vCPUs (AMD EPYC), summing to 42 s.", "Together these used 63 vCPU-minutes."]}}